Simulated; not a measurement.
{"formula": "TaW3", "space_group": "P2/m", "property": "shifts of the vibrations at Γ with pressure", "method": {"name": "harmonic modes at Γ, from force constants by perturbation theory in r²SCAN, in cells with 2% less and more volume, with the shape and atoms relaxed", "program": "The DFT code, with our own scripts for the modes and their slopes", "known_error": "In our only test on a metal, Sb, the slope was nearly twice the measured one, while in 14 insulators without moments, half of 62 measured slopes, all under 10 cm⁻¹ per GPa, were met within 0.4."}, "notes": ["A Grüneisen parameter is −d ln ν/d ln V, and a slope is that times the frequency over the bulk modulus, both at zero pressure and 0 K.", "In our tests, two codes' Grüneisen parameters differed by up to 0.15 for lines above 170 cm⁻¹, and mostly by up to 0.4 for those from 90 to 150, and none under 90 was compared. For a line near 90 cm⁻¹ that pressure softens fast, they were −5.9 and −4.4.", "In our tests on 20 non-magnetic metals in r²SCAN, 1.5 times the k-points along each axis changed the highest line's Grüneisen parameter by 3% or less in 18, and by 10 and 14% in the other two.", "The cell's angles change too, so the axes' changes needn't add up to the volume's.", "The k-points can move a metal's low modes far: in our tests a denser mesh raised one by half in one metal, and made a large imaginary one real in another.", "The values leave out spin–orbit coupling."], "caution": "Some of these results are doubtful; see the notes after them.", "structure": {"cell": {"a": 2.774, "b": 4.513, "c": 5.293, "beta": 100.1}, "sites": [["Ta", "1a", 0, 0, 0], ["W", "1g", 0.5, 0, 0.5], ["W", "2n", 0.2549, 0.5, 0.7485]], "relaxed_in": "r²SCAN", "starting_structure": "a calculated one from the Alexandria database"}, "values": {"highest_mode_slope_cm-1_per_GPa": 1.6, "highest_mode_gruneisen_parameter": 2.23, "least_gruneisen_parameter_of_modes_from_50_cm-1": 1.0, "modes": [{"frequency_cm-1": 150, "symmetry": "Bu", "allowed_in": "infrared", "gruneisen_parameter": 1.1, "slope_cm-1_per_GPa": 0.6, "kinetic_energy_and_motion": "Ta 59%, W 41%"}, {"frequency_cm-1": 153, "symmetry": "Ag", "allowed_in": "Raman", "gruneisen_parameter": 1.3, "slope_cm-1_per_GPa": 0.7, "kinetic_energy_and_motion": "W 100%"}, {"frequency_cm-1": 155, "symmetry": "Bu", "allowed_in": "infrared", "gruneisen_parameter": 1.0, "slope_cm-1_per_GPa": 0.5, "kinetic_energy_and_motion": "W 80%, Ta 20%"}, {"frequency_cm-1": 159, "symmetry": "Au", "allowed_in": "infrared", "gruneisen_parameter": 1.7, "slope_cm-1_per_GPa": 0.9, "kinetic_energy_and_motion": "W 58%, Ta 42%"}, {"frequency_cm-1": 160, "symmetry": "Bu", "allowed_in": "infrared", "gruneisen_parameter": 1.6, "slope_cm-1_per_GPa": 0.9, "kinetic_energy_and_motion": "W 79%, Ta 21%"}, {"frequency_cm-1": 169, "symmetry": "Bg", "allowed_in": "Raman", "gruneisen_parameter": 1.6, "slope_cm-1_per_GPa": 0.9, "kinetic_energy_and_motion": "W 100%"}, {"frequency_cm-1": 192, "symmetry": "Ag", "allowed_in": "Raman", "gruneisen_parameter": 2.13, "slope_cm-1_per_GPa": 1.4, "kinetic_energy_and_motion": "W 100%"}, {"frequency_cm-1": 207, "symmetry": "Bu", "allowed_in": "infrared", "gruneisen_parameter": 1.93, "slope_cm-1_per_GPa": 1.4, "kinetic_energy_and_motion": "Ta 50%, W 50%"}, {"frequency_cm-1": 210, "symmetry": "Au", "allowed_in": "infrared", "gruneisen_parameter": 2.23, "slope_cm-1_per_GPa": 1.6, "kinetic_energy_and_motion": "W 67%, Ta 33%"}], "bulk_modulus_GPa": 290, "percent_change_of_axes_for_1_percent_of_volume": {"a": 0.35, "b": 0.32, "c": 0.33}}, "ground_state": {"method": "r²SCAN", "program": "dft", "energy_above_hull_meV_per_atom": 19, "magnetic_order": "none"}, "notes_on_the_results": {"notes": ["If it's really a metal, free electrons largely hide the infrared lines.", "A separate calculation of its harmonic spectrum, by frozen waves, found no imaginary mode at its own wavevectors.", "The remaining notes are on the crystal's structure and ground state.", "Another structure of this formula, one from OQMD in space group Immm, lies 14 meV per atom below the crystal."]}, "run_times": {"this_property": ["r²SCAN relaxation in a fixed cell, 9 runs (4 atoms, 3,432 k-points): from 21 s (1 step) to 35 s (4 steps) on 16 vCPUs (Intel Xeon), summing to 3.9 min.", "r²SCAN DFPT Γ-point phonons with their ground state, 3 runs (4 atoms, 3,240 k-points): 12 to 15 min each on 16 vCPUs (Intel Xeon), summing to 41 min.", "Together these used 12 vCPU-hours."]}}